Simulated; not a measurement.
{"formula": "Be2Ge2AsP3", "space_group": "C2", "property": "Seebeck coefficient against doping and temperature", "of": {"carriers": "holes"}, "method": {"name": "Boltzmann equation at a constant relaxation time, on HSE06's bands with spin–orbit coupling, as our own script fitted them to its levels and r²SCAN's", "program": "The DFT code and BoltzTraP2 26.3.1", "known_error": "In our tests on 16 doped crystals with gaps under 1 eV in r²SCAN, it missed 66 measured coefficients by 20 μV/K in the median, and nine in ten by under 70."}, "notes": ["BoltzTraP2 interpolated the bands from 613 k-points that symmetry leaves distinct, and misses further points near the edges by about 1 meV.", "Each mass is that of one parabolic band with as many holes and the same conductivity or Seebeck coefficient.", "The values without an axis are for grains of all orientations side by side. In so low a symmetry the axes are the conductivity's principal ones, which are found anew at each doping and temperature.", "While one sign of carrier conducts, the coefficient depends on how the relaxation time changes with energy, and not on its length. The second set of values has scattering in proportion to the density of states, which in doped crystals missed measurements by more, nearly always falling short, and sometimes had the wrong sign.", "Doping only moves the Fermi level in the static crystal's bands, which is crude at 10²¹ per cm³. Phonon drag and polarons are left out, and whether the crystal can be so doped or so heated isn't calculated."], "structure": {"cell": {"a": 11.739, "b": 5.235, "c": 5.241, "beta": 116.47}, "sites": [["Be", "4c", 0.1283, 0, 0.87], ["Ge", "4c", 0.1265, 0.513, 0.3815], ["As", "2a", 0, 0.2265, 0], ["P", "2b", 0, 0.7838, 0.5], ["P", "4c", 0.2499, 0.2571, 0.7739]], "relaxed_in": "r²SCAN", "starting_structure": "a calculated one from the Open Quantum Materials Database"}, "values": {"net_doping_per_cm3": [1e+18, 1e+19, 1e+20, 1e+21], "seebeck_coefficient_microvolt_per_K": {"300 K": [428, 248, 115, 38], "600 K": [568, 374, 199, 73], "900 K": [642, 445, 257, 104]}, "seebeck_coefficient_with_scattering_by_density_of_states_microvolt_per_K": {"300 K": [317, 144, 55, 23], "600 K": [454, 264, 116, 42], "900 K": [537, 342, 171, 61]}, "seebeck_coefficient_by_axis_microvolt_per_K": {"best conducting": {"300 K": [413, 233, 106, 36], "600 K": [552, 358, 187, 69], "900 K": [627, 430, 244, 99]}, "second": {"300 K": [437, 255, 115, 39], "600 K": [571, 376, 199, 74], "900 K": [642, 445, 257, 104]}, "third": {"300 K": [463, 280, 134, 41], "600 K": [603, 407, 225, 79], "900 K": [670, 472, 280, 112]}}, "conductivity_over_relaxation_time_1e18_per_ohm_m_s": {"300 K": [0.074, 0.72, 6.7, 63], "600 K": [0.068, 0.68, 6.6, 62], "900 K": [0.065, 0.65, 6.4, 61]}, "conductivity_over_relaxation_time_by_axis_1e18_per_ohm_m_s": {"best conducting": {"300 K": [0.12, 1.1, 9.2, 72], "600 K": [0.095, 0.93, 8.6, 71], "900 K": [0.084, 0.84, 8.0, 69]}, "second": {"300 K": [0.072, 0.71, 6.9, 64], "600 K": [0.068, 0.68, 6.7, 63], "900 K": [0.066, 0.66, 6.5, 62]}, "third": {"300 K": [0.033, 0.34, 4.1, 54], "600 K": [0.041, 0.41, 4.4, 53], "900 K": [0.045, 0.46, 4.7, 52]}}, "undoped_seebeck_coefficient_microvolt_per_K": {"900 K": 82}, "undoped_seebeck_coefficient_with_scattering_by_density_of_states_microvolt_per_K": {"900 K": 12}, "undoped_seebeck_coefficient_by_axis_microvolt_per_K": {"best conducting": {"900 K": 113}, "second": {"900 K": 2}, "third": {"900 K": 156}}, "undoped_conductivity_over_relaxation_time_1e18_per_ohm_m_s": {"900 K": 0.00095}, "undoped_conductivity_over_relaxation_time_by_axis_1e18_per_ohm_m_s": {"best conducting": {"900 K": 0.0012}, "second": {"900 K": 0.001}, "third": {"900 K": 0.00065}}, "undoped_carriers_of_each_sign_per_cm3": {"900 K": 7800000000000000.0}, "fermi_level_below_the_valence_band_top_eV": {"300 K": [-0.05, 0.01, 0.12, 0.36], "600 K": [-0.18, -0.06, 0.08, 0.35], "900 K": [-0.34, -0.16, 0.04, 0.34]}, "conductivity_mass_in_electron_masses": {"300 K": [0.38, 0.39, 0.42, 0.45], "600 K": [0.42, 0.42, 0.43, 0.45], "900 K": [0.43, 0.43, 0.44, 0.46]}, "seebeck_mass_in_electron_masses": {"300 K": [0.6, 0.67, 0.92, 1.3], "600 K": [0.89, 0.91, 1.0, 1.3], "900 K": [1.1, 1.1, 1.1, 1.3]}, "highest_power_factor_over_relaxation_time_1e10_W_per_m_K2_s": {"300 K": 11, "600 K": 36, "900 K": 68}, "doping_at_that_power_factor_per_cm3": {"300 K": 5e+20, "600 K": 6e+20, "900 K": 7e+20}, "seebeck_coefficient_at_that_power_factor_microvolt_per_K": {"300 K": 57, "600 K": 101, "900 K": 122}, "with_a_coefficient_of_at_least_100_microvolt_per_K": {"highest_power_factor_over_relaxation_time_1e10_W_per_m_K2_s": {"300 K": 9.2}, "doping_at_that_power_factor_per_cm3": {"300 K": 1e+20}, "seebeck_coefficient_at_that_power_factor_microvolt_per_K": {"300 K": 101}}, "gap_of_these_bands_eV": 1.44}, "ground_state": {"method": "r²SCAN", "program": "dft", "energy_above_hull_meV_per_atom": 4, "magnetic_order": "none"}, "notes_on_the_results": {"notes": ["The bands are r²SCAN's, corrected by a fit to HSE06's own levels at 58 k-points. Near the edges the fit misses a point that is left out of it by about 3 meV, on average.", "The bands have a gap of 1.44 eV, against a gap of 0.99 eV in r²SCAN with spin–orbit coupling.", "Within 0.3 eV of their top, the valence bands have maxima at Γ (one valley), at Γ (one valley, 0.06 eV lower) and at Γ (one valley, 0.20 eV lower).", "The undoped values hang on the gap, and the coefficient above all on the assumption that electrons and holes have the same relaxation time. At 900 K they hold only for a perfect crystal, since a real one's defects can outnumber so few carriers. At 300 and 600 K the gap is too wide for the sums to give them.", "The highest power factor is sought among the dopings of 10¹⁷ to 10²¹ per cm³ that give the coefficient the carriers' own sign, and leave the Fermi level within 0.5 eV of the gap. At 300 K its coefficient is under 100 μV/K in size, so the carriers' own conduction of heat would leave a poor thermoelectric.", "The remaining notes are on the crystal's structure and ground state.", "At its size, the gap in r²SCAN is typically 20 to 40% too narrow, by our tests, and can be under half the real one."]}, "run_times": {"this_property": ["r²SCAN+SOC single point with band energies, 8 runs (8 atoms, 72 k-points): from 8 s (bands at 18 k-points) to 28 s (bands at 130 k-points) on 16 vCPUs (AMD EPYC), summing to 2.5 min.", "Gaussian-process model of a hybrid's correction to the bands, 3 runs: 2 to 3 s each on 4 vCPUs (AMD EPYC), summing to 8 s.", "HSE06+SOC single point with band energies, 2 runs (8 atoms, 50 k-points, light settings): 1.8 min (bands at 18 k-points) and 2.1 min (bands at 22 k-points) on 16 vCPUs (AMD EPYC).", "BoltzTraP2, band interpolation and Boltzmann transport (8 atoms, 14 bands, 613 irreducible k-points): 45 s on 4 vCPUs (AMD EPYC).", "BoltzTraP2, band interpolation and search for valleys (8 atoms, 14 bands, 613 irreducible k-points): 45 s on 4 vCPUs (AMD EPYC).", "Together these used 1.8 vCPU-hours."]}}